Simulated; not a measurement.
{"formula": "Ca2BeGe2O7", "space_group": "P-42_1m", "property": "electric field gradients and quadrupole couplings", "method": {"name": "r²SCAN", "program": "dft", "known_error": "In our tests on 74 crystals, 83 quadrupole couplings of various elements lay typically 10% from the measured ones, and within 25% four times in five, though small ones can be far off."}, "notes": ["The gradients are for atoms at rest. Vzz is the tensor's principal value of largest size. A coupling is the size of eQVzz/h, for the isotope's tabulated quadrupole moment Q (Stone, IAEA, INDC(NDS)-0833, 2021). A site's number counts its element's sites in the structure's order.", "The remaining notes are on the crystal's structure and ground state.", "The gap in r²SCAN is typically 20 to 30% too narrow, by our tests."], "structure": {"cell": {"a": 7.56, "c": 5.15}, "sites": [["Ca", "4e", 0.163, 0.663, 0.4832], ["Be", "2a", 0, 0, 0], ["Ge", "4e", 0.3481, 0.8481, 0.0294], ["O", "2c", 0, 0.5, 0.8199], ["O", "4e", 0.3605, 0.8605, 0.6953], ["O", "8f", 0.0913, 0.1516, 0.8152]], "relaxed_in": "r²SCAN", "starting_structure": "a guess, made by putting other elements into another crystal's structure, and relaxing or resizing it with learned potentials"}, "values": {"sites": {"Ca": {"Vzz_1e21_V_per_m2": -2.84, "asymmetry": 0.12, "isotope": "43Ca", "quadrupole_coupling_size_MHz": 2.81, "highest_NQR_line_MHz": 0.6}, "Be": {"Vzz_1e21_V_per_m2": 0.056, "asymmetry": 0.0, "isotope": "9Be", "quadrupole_coupling_size_MHz": 0.071, "highest_NQR_line_MHz": 0.036}, "Ge": {"Vzz_1e21_V_per_m2": 9.45, "asymmetry": 0.55, "isotope": "73Ge", "quadrupole_coupling_size_MHz": 44.8, "highest_NQR_line_MHz": 7.28}, "O1": {"Vzz_1e21_V_per_m2": 7.76, "asymmetry": 0.72, "Vzz_axis": "at right angles to c", "isotope": "17O", "quadrupole_coupling_size_MHz": 4.8, "highest_NQR_line_MHz": 1.33}, "O2": {"Vzz_1e21_V_per_m2": 10.0, "asymmetry": 0.19, "Vzz_axis": "towards a neighbouring Ge", "isotope": "17O", "quadrupole_coupling_size_MHz": 6.22, "highest_NQR_line_MHz": 1.85}, "O3": {"Vzz_1e21_V_per_m2": 8.41, "asymmetry": 0.23, "Vzz_axis": "towards a neighbouring Ge", "isotope": "17O", "quadrupole_coupling_size_MHz": 5.21, "highest_NQR_line_MHz": 1.55}}}, "ground_state": {"method": "r²SCAN", "program": "dft", "energy_above_hull_meV_per_atom": 0, "magnetic_order": "none"}, "notes_on_the_results": {"notes": ["By Löwdin's projections, O1's p orbital along the axis of Vzz holds 1.55 electrons, and the two across it 1.76 each on average; O2's p orbital along the axis of Vzz holds 1.53 electrons, and the two across it 1.77 each on average; O3's p orbital along the axis of Vzz holds 1.54 electrons, and the two across it 1.76 each on average. These counts move charge from anions to cations, so they compare only between sites with like neighbours, and to about 0.03 electron. In our tests such counts followed large changes of a gradient, but not always those of about 10%."]}, "run_times": {"this_property": ["r²SCAN single point with electric field gradients (24 atoms, 175 k-points): 46 s on 4 vCPUs (Intel Xeon).", "r²SCAN single point (24 atoms, 175 k-points): 43 s on 4 vCPUs (Intel Xeon).", "Together these used 5.9 vCPU-minutes."]}}